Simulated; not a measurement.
{"formula": "AgGe2AsSe6", "space_group": "C2/c", "property": "phonon spectrum", "method": {"name": "harmonic phonons by finite displacements in r²SCAN+rVV10", "program": "The DFT code for the forces and phonopy 4.13 for the interpolation, with our own scripts for the force constants and sums", "known_error": "In our tests of r²SCAN on insulators without moments, the highest optical frequency at Γ, without any longitudinal shift, was typically 1.3% from the measured one (91 crystals) and the entropy at 298 K 1.2% (62), with nine in ten within about 6 and 4%, but one soft polar mode was 30% too low."}, "notes": ["The force constants are from frozen waves at 6 distinct wavevectors, on a superlattice that is at least 14 Å across.", "The LO–TO splitting is from Born charges and ε∞ found by perturbation theory with r²SCAN.", "The optical frequencies at Γ are without the shift of the longitudinal modes.", "The sums over the modes are given whether or not the crystal survives to each temperature, and leave out anharmonicity and thermal expansion.", "An instability between the calculated wavevectors could be missed, as could a weak one to a uniform strain.", "The Debye temperature is that of a Debye spectrum with the same mean frequency, and can lie far from the usual one, which rests on the sound waves.", "The dispersion's lines are in the reciprocal axes of the conventional cell, and run from Γ up to the wave that doubles the primitive cell. A point with * is interpolated, which is least sure for the lowest branches, and can make a real mode imaginary. At ζ = 0 the longitudinal modes have their shift for that direction.", "Wavevectors q are in the reciprocal axes of the conventional cell.", "The remaining notes are on the crystal's structure and ground state.", "r²SCAN+rVV10 puts Cu's and Ag's filled d levels too high, so such a compound's gap is typically 0.6 to 1.1 eV too narrow, and can close."], "structure": {"cell": {"a": 13.28, "b": 11.131, "c": 7.189, "beta": 109.12}, "sites": [["Ag", "4e", 0, 0.2207, 0.25], ["Ge", "8f", 0.2155, 0.4075, 0.1955], ["As", "4e", 0, 0.766, 0.25], ["Se", "8f", 0.0993, 0.0923, 0.6166], ["Se", "8f", 0.1343, 0.4442, 0.448], ["Se", "8f", 0.1524, 0.2099, 0.1102]], "relaxed_in": "r²SCAN+rVV10", "starting_structure": "a calculated one from the Alexandria database"}, "values": {"has_imaginary_modes": false, "highest_frequency_cm-1": 290, "optical_frequencies_at_gamma_cm-1": [18, 23, 35, 38, 42, 45, 49, 51, 59, 63, 65, 70, 71, 72, 79, 80, 80, 81, 83, 85, 91, 93, 97, 102, 106, 109, 117, 119, 121, 132, 136, 143, 150, 150, 158, 180, 186, 189, 194, 207, 217, 224, 226, 228, 229, 230, 231, 248, 248, 261, 264, 269, 273, 273, 278, 281, 285], "highest_longitudinal_frequency_at_gamma_cm-1": 288, "frequencies_at_zone_boundary_cm-1": {"q = (1, 0, 0)": [20, 23, 26, 30, 38, 38, 40, 42, 49, 51, 54, 57, 65, 66, 69, 69, 75, 76, 76, 79, 82, 86, 87, 88, 92, 96, 101, 109, 110, 116, 116, 121, 128, 143, 147, 147, 149, 168, 169, 183, 197, 198, 207, 217, 223, 226, 228, 228, 230, 234, 248, 249, 263, 268, 268, 274, 275, 279, 281, 290], "q = (1/2, 1/2, 0)": [21, 23, 26, 36, 38, 40, 41, 43, 46, 49, 54, 57, 61, 66, 66, 69, 70, 73, 74, 76, 81, 82, 88, 92, 97, 97, 101, 109, 111, 114, 118, 123, 128, 143, 145, 147, 154, 159, 179, 181, 191, 196, 212, 214, 223, 226, 228, 230, 231, 231, 248, 249, 263, 264, 272, 276, 277, 277, 281, 286], "q = (1, 0, 1/2)": [26, 26, 35, 35, 43, 43, 52, 52, 56, 56, 59, 59, 62, 62, 67, 67, 73, 73, 76, 76, 86, 86, 90, 90, 96, 96, 108, 108, 110, 110, 114, 114, 127, 127, 150, 150, 158, 158, 181, 181, 186, 186, 213, 213, 224, 224, 233, 233, 238, 238, 249, 249, 267, 267, 269, 269, 278, 278, 280, 280], "q = (1/2, 1/2, 1/2)": [29, 30, 31, 38, 38, 45, 48, 52, 54, 58, 60, 63, 63, 64, 67, 71, 73, 74, 76, 81, 81, 84, 86, 92, 97, 99, 100, 101, 109, 110, 113, 114, 128, 132, 145, 149, 151, 167, 176, 185, 187, 188, 207, 217, 224, 225, 234, 234, 237, 238, 248, 250, 261, 265, 268, 272, 273, 276, 283, 284], "q = (0, 0, 1/2)": [30, 30, 36, 36, 41, 41, 52, 52, 54, 54, 62, 62, 66, 66, 72, 72, 74, 74, 76, 76, 80, 80, 86, 86, 99, 99, 101, 101, 107, 107, 113, 113, 132, 132, 150, 150, 157, 157, 181, 181, 189, 189, 212, 212, 225, 225, 234, 234, 238, 238, 248, 248, 262, 262, 269, 269, 278, 278, 283, 283]}, "dispersion_cm-1": {"(ζ, 0, 0)": {"ζ = 0": [0, 0, 0, 18, 32, 35, 38, 42, 49, 50, 51, 59, 63, 65, 70, 71, 72, 79, 80, 80, 81, 83, 85, 93, 96, 97, 102, 106, 113, 117, 119, 121, 136, 143, 147, 150, 150, 158, 180, 186, 189, 194, 208, 217, 224, 226, 229, 230, 231, 231, 248, 248, 261, 264, 271, 273, 278, 281, 285, 285], "ζ = 1/2*": [17, 22, 24, 31, 35, 38, 43, 46, 48, 49, 53, 56, 57, 65, 66, 70, 71, 75, 76, 80, 81, 84, 87, 93, 96, 99, 101, 109, 113, 113, 117, 123, 129, 145, 146, 148, 153, 160, 178, 182, 190, 197, 213, 214, 223, 226, 229, 230, 230, 232, 248, 248, 263, 264, 270, 276, 277, 277, 281, 289], "ζ = 1": [20, 23, 26, 30, 38, 38, 40, 42, 49, 51, 54, 57, 65, 66, 69, 69, 75, 76, 76, 79, 82, 86, 87, 88, 92, 96, 101, 109, 110, 116, 116, 121, 128, 143, 147, 147, 149, 168, 169, 183, 197, 198, 207, 217, 223, 226, 228, 228, 230, 234, 248, 249, 263, 268, 268, 274, 275, 279, 281, 290]}, "(0, ζ, 0)": {"ζ = 0": [0, 0, 0, 18, 23, 35, 39, 42, 45, 49, 51, 59, 63, 65, 70, 71, 72, 79, 80, 80, 82, 83, 85, 91, 93, 97, 102, 106, 109, 117, 119, 121, 132, 136, 144, 150, 150, 158, 180, 186, 189, 194, 207, 217, 224, 226, 228, 229, 231, 232, 248, 248, 261, 269, 272, 273, 273, 278, 281, 288], "ζ = 1/2*": [17, 21, 22, 31, 34, 37, 39, 46, 49, 50, 54, 54, 63, 66, 66, 69, 74, 74, 77, 80, 84, 85, 85, 92, 93, 94, 99, 108, 111, 114, 119, 119, 128, 143, 143, 148, 150, 164, 172, 186, 194, 196, 207, 217, 223, 226, 228, 229, 231, 231, 247, 249, 261, 269, 271, 272, 274, 280, 280, 288], "ζ = 1": [20, 23, 26, 30, 38, 38, 40, 42, 49, 51, 54, 57, 65, 66, 69, 69, 75, 76, 76, 79, 82, 86, 87, 88, 92, 96, 101, 109, 110, 116, 116, 121, 128, 143, 147, 147, 149, 168, 169, 183, 197, 198, 207, 217, 223, 226, 228, 228, 230, 234, 248, 249, 263, 268, 268, 274, 275, 279, 281, 290]}, "(0, 0, ζ)": {"ζ = 0": [0, 0, 0, 18, 32, 35, 38, 42, 49, 50, 51, 59, 63, 65, 70, 71, 72, 79, 80, 80, 81, 83, 85, 93, 94, 97, 102, 106, 112, 117, 119, 121, 136, 143, 150, 150, 152, 158, 181, 186, 189, 194, 207, 217, 224, 228, 229, 230, 231, 244, 248, 248, 261, 264, 270, 273, 277, 278, 281, 285], "ζ = 1/4*": [21, 25, 29, 32, 37, 39, 42, 45, 48, 51, 60, 63, 63, 65, 65, 71, 71, 73, 76, 79, 80, 85, 86, 92, 95, 97, 99, 106, 112, 112, 117, 117, 131, 142, 146, 152, 153, 159, 182, 183, 186, 192, 209, 216, 224, 226, 232, 232, 234, 242, 248, 248, 260, 266, 267, 271, 276, 281, 281, 283], "ζ = 1/2": [30, 30, 36, 36, 41, 41, 52, 52, 54, 54, 62, 62, 66, 66, 72, 72, 74, 74, 76, 76, 80, 80, 86, 86, 99, 99, 101, 101, 107, 107, 113, 113, 132, 132, 150, 150, 157, 157, 181, 181, 189, 189, 212, 212, 225, 225, 234, 234, 238, 238, 248, 248, 262, 262, 269, 269, 278, 278, 283, 283]}}, "density_of_states": {"bin_width_cm-1": 20, "percent_of_modes": [1, 8, 10, 15, 10, 9, 3, 6, 3, 5, 3, 10, 4, 10, 3]}, "mean_frequency_cm-1": 140, "mean_frequency_by_element_cm-1": {"Ag": 76, "Ge": 186, "As": 140, "Se": 135}, "debye_temperature_of_the_mean_frequency_K": 268, "widest_gap_cm-1": 8, "branch_groups": [{"branches": 42, "range_cm-1": [0, 198], "kinetic_energy_percent": {"Se": 66, "Ge": 12, "Ag": 12}}, {"branches": 10, "range_cm-1": [206, 253], "kinetic_energy_percent": {"Se": 51, "Ge": 21, "As": 19}}, {"branches": 8, "range_cm-1": [260, 290], "kinetic_energy_percent": {"Ge": 59, "Se": 38}}], "zero_point_energy_meV_per_atom": 26.0, "vibrational_free_energy_meV_per_atom": {"50 K": 24, "100 K": 18, "200 K": -8, "298 K": -45, "600 K": -202, "1000 K": -470}, "vibrational_entropy_J_per_K_mol_atoms": {"50 K": 7.6, "100 K": 17.4, "200 K": 31.5, "298 K": 40.8, "600 K": 57.8, "1000 K": 70.4}, "isochoric_heat_capacity_J_per_K_mol_atoms": {"50 K": 10.6, "100 K": 17.6, "200 K": 22.4, "298 K": 23.7, "600 K": 24.6, "1000 K": 24.8}, "isochoric_specific_heat_at_298_K_J_per_g_K": 0.296, "mean_on_site_force_constant_N_per_m": {"Ag": 64, "Ge": 182, "As": 114, "Se": 111}, "rms_displacement_along_one_axis_at_298_K_Å": {"Ag": 0.21, "Ge": 0.116, "As": 0.136, "Se": 0.135}, "rms_displacement_along_one_axis_at_0_K_Å": {"Ag": 0.059, "Ge": 0.044, "As": 0.049, "Se": 0.049}, "rms_displacement_by_axis_at_298_K_Å": {"Ag": {"a": 0.157, "b": 0.243, "c": 0.182}, "Ge": {"a": 0.113, "b": 0.124, "c": 0.116}, "As": {"a": 0.131, "b": 0.119, "c": 0.146}, "Se": {"a": 0.119, "b": 0.151, "c": 0.132}}}, "ground_state": {"method": "r²SCAN+rVV10", "program": "dft", "energy_above_hull_meV_per_atom": 71, "magnetic_order": "none"}, "notes_on_the_results": {"notes": ["The zone's boundary is listed only where a wave doubles the cell. The softest mode there has 53% of its kinetic energy on Ag and 36% on Se. Ag moves furthest."]}, "run_times": {"this_property": ["r²SCAN+rVV10 single point, 142 runs: from 76 s (20 atoms, 128 k-points) to 12 min (40 atoms, 64 k-points) on 16 vCPUs, summing to 10 h.", "r²SCAN DFPT permittivity and Born charges with their ground state (20 atoms, 48 k-points, 384-point k-mesh for the field's response in a reduced basis): 18 min on 32 vCPUs (AMD EPYC).", "phonopy, phonon spectrum and thermal properties from given force constants (20 atoms): 5 s on 4 vCPUs (AMD EPYC).", "phonopy, phonon density of states from given force constants (20 atoms): 2 s on 4 vCPUs (AMD EPYC).", "phonopy, phonon dispersion from given force constants (20 atoms): 2 s on 4 vCPUs (AMD EPYC).", "Together these used 177 vCPU-hours."]}}